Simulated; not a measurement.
{"formula": "LiZnP", "space_group": "F-43m", "property": "relaxed structure and ground state", "method": {"name": "r²SCAN", "program": "ABINIT 10.8.3", "in_general": "The crystal is relaxed with density functional theory in ABINIT, a plane-wave PAW code, using r²SCAN, a meta-GGA functional, with spin. DFT starts from a learned potential's guess (PET-MAD or PET-OMat) where that lies near the starting structure, and from the starting structure too where the guess goes far. A few collinear magnetic orders are tried wherever a moment survives, and the relaxation keeps the starting symmetry unless such an order lowers it. All this is at 0 K, for perfectly ordered crystals, without zero-point energy, spin–orbit coupling, a Hubbard U or long-range dispersion forces. ABINIT's PAW files are the JTH set, which was made with PBE."}, "values": {"volume_Å3_per_atom": 15.5, "density_g_per_cm3": 3.69, "formation_energy_eV_per_atom": -0.659, "band_gap_eV": 1.59, "least_direct_gap_eV": 2.13, "magnetic_order": "none"}, "structure": {"cell": {"a": 5.708}, "sites": [["Li", "4a", 0, 0, 0], ["Zn", "4b", 0.5, 0.5, 0.5], ["P", "4c", 0.25, 0.25, 0.25]], "relaxed_in": "r²SCAN", "starting_structure": "a measured one from the Crystallography Open Database", "before_relaxation": {"space_group": "F-43m", "cell": {"a": 5.779}, "sites": [["Li", "4a", 0, 0, 0], ["Zn", "4b", 0.5, 0.5, 0.5], ["P", "4c", 0.25, 0.25, 0.25]]}}, "measured": ["Measured at an unlisted temperature: a = 5.779 Å (Monatshefte für Chemie 80, 734, 1949; COD 1538772). The relaxed volume is 3.6% smaller."], "notes_on_the_results": {"notes": ["Relaxed LiZnP: space group F-43m, 3 atoms in the primitive cell, 15.50 Å³ per atom, 3.69 g/cm³", "Neighbours: Li has 4 P at 2.47 Å and 6 Zn at 2.85 Å [LiP₄ tetrahedron]. Zn has 4 P at 2.47 Å and 6 Li at 2.85 Å [ZnP₄ tetrahedron]. P has 4 Li at 2.47 Å and 4 Zn at 2.47 Å [PLi₄Zn₄ cube].", "Formation energy: −0.659 eV per atom, from bcc Li (space group Im-3m), hcp Zn (space group P6_3/mmc) and black P (space group Cmce; measured enthalpies start from red P or else from white P, which lies higher).", "Magnetism: no moments survive from a start with parallel spins.", "Band gap (r²SCAN): 1.59 eV, indirect, from Γ to X. The least direct gap is 2.13 eV, at Γ."]}, "run_times": {"this_calculation": ["ABINIT, r²SCAN single point, 2 runs (3 atoms): 25 s (432 k-points) and 36 s (5×5×5 k-mesh, spin-polarised, light settings) on 16 vCPUs (AMD EPYC).", "The learned potential PET-OMat, finite-difference Hessian to precondition DFT's relaxation (3 atoms): 10 s on 4 vCPUs (AMD EPYC).", "ABINIT, r²SCAN relaxation (3 atoms, 5×5×5 k-mesh, 3 steps): 61 s on 16 vCPUs (AMD EPYC).", "ABINIT, r²SCAN single point with band energies (3 atoms, 6×6×6 k-mesh, bands at 56 k-points): 33 s on 16 vCPUs (AMD EPYC).", "Together these used 42 vCPU-minutes."]}}